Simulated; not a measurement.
{"formula": "KCu4AsS4", "space_group": "P2_1", "property": "relaxed structure and ground state", "method": {"name": "PBEsol", "program": "VASP 6.6.1", "in_general": "The crystal is relaxed with density functional theory in VASP, a plane-wave PAW code, using PBEsol, a GGA functional, with spin. DFT starts from a learned potential's guess (PET-MAD or PET-OMat) where that lies near the starting structure, and from the starting structure too where the guess goes far. A few collinear magnetic orders are tried wherever a moment survives, and the relaxation keeps the starting symmetry unless such an order lowers it. All this is at 0 K, for perfectly ordered crystals, without zero-point energy, spin–orbit coupling, a Hubbard U or long-range dispersion forces. VASP gives the energies, forces and stresses, and our own optimiser moves the atoms and the cell, with the stress corrected for the finite cutoff."}, "structure": {"cell": {"a": 6.424, "b": 6.308, "c": 9.431, "beta": 102.21}, "sites": [["K", "2a", 0.1736, 0, 0.136], ["Cu", "2a", 0.138, 0.4892, 0.3906], ["Cu", "2a", 0.2063, 0.1377, 0.5502], ["Cu", "2a", 0.4227, 0.1189, 0.8735], ["Cu", "2a", 0.4739, 0.8337, 0.526], ["As", "2a", 0.3026, 0.6456, 0.7387], ["S", "2a", 0.0345, 0.4376, 0.6031], ["S", "2a", 0.113, 0.9121, 0.8068], ["S", "2a", 0.3495, 0.4449, 0.9462], ["S", "2a", 0.4396, 0.6182, 0.3399]], "relaxed_in": "PBEsol", "starting_structure": "a measured one from the Crystallography Open Database", "before_relaxation": {"space_group": "P2_1", "cell": {"a": 6.616, "b": 6.387, "c": 9.557, "beta": 103.38}, "sites": [["K", "2a", 0.1787, 0, 0.1367], ["Cu", "2a", 0.1379, 0.4965, 0.3891], ["Cu", "2a", 0.2065, 0.1414, 0.5634], ["Cu", "2a", 0.426, 0.1211, 0.8755], ["Cu", "2a", 0.4773, 0.8515, 0.5144], ["As", "2a", 0.2947, 0.6365, 0.7478], ["S", "2a", 0.035, 0.4436, 0.6034], ["S", "2a", 0.1169, 0.9042, 0.8069], ["S", "2a", 0.3341, 0.4398, 0.9491], ["S", "2a", 0.4385, 0.6191, 0.3415]]}}, "values": {"volume_Å3_per_atom": 18.67, "density_g_per_cm3": 4.41, "formation_energy_eV_per_atom": -0.396, "band_gap_eV": 1.1, "least_direct_gap_eV": 1.1, "magnetic_order": "none"}, "measured": ["Measured at an unlisted temperature: a = 6.616 Å, b = 6.387 Å, c = 9.557 Å and β = 103.38° (Yao et al., Journal of Solid State Chemistry, 2012; COD 1562758). The relaxed volume is 4.9% smaller. In the measured cell, the relaxed fractional coordinates put every atom within 0.16 Å of its measured place."], "notes_on_the_results": {"notes": ["Relaxed KCu₄AsS₄: space group P2_1, 20 atoms in the primitive cell, 18.67 Å³ per atom, 4.41 g/cm³", "Neighbours: K has 7 S at 3.06 to 3.63 Å, 2 Cu at 3.31 and 3.55 Å and 2 As at 3.45 and 3.62 Å [2 more S at 4.19 to 4.22 Å]. Cu1 has 4 S (2 at 2.24, 1 at 2.26 and 1 at 3.04 Å) and 3 Cu (1 at 2.57, 1 at 2.64 and 1 at 2.66 Å) [CuS₄, with angles of 87 to 132°]. Cu2 has 4 S (3 at 2.26 to 2.30 and 1 at 2.98 Å) and 4 Cu (1 at 2.57, 2 at 2.62 and 1 at 2.66 Å). Cu3 has 4 S at 2.25 to 2.36 Å [CuS₄ tetrahedron, angles 103 to 114°]. Cu4 has 2 S at 2.19 and 2.20 Å (159° apart), 3 Cu (2 at 2.62 and 1 at 2.64 Å) and 1 As at 2.75 Å. As has 3 S (1 at 2.25, 1 at 2.30 and 1 at 2.32 Å), 1 Cu at 2.75 Å and 1 K at 3.45 Å. S1 has 4 Cu (2 at 2.26, 1 at 2.30 and 1 at 3.04 Å), 1 As at 2.32 Å and 1 K at 3.06 Å. S2 has 3 Cu (1 at 2.24, 1 at 2.35 and 1 at 2.98 Å), 1 As at 2.25 Å and 2 K at 3.10 and 3.30 Å. S3 has 2 Cu at 2.25 and 2.28 Å, 1 As at 2.30 Å and 3 K (1 at 3.30, 1 at 3.33 and 1 at 3.63 Å). S4 has 5 Cu at 2.19 to 2.36 Å and 1 K at 3.32 Å.", "DFT ends in this structure both from the starting structure and from a learned potential's guess.", "Formation energy: −0.396 eV per atom, from bcc K (space group Im-3m), fcc Cu (space group Fm-3m), grey As (space group R-3m) and orthorhombic S₈ (space group Fddd).", "Magnetism: no moments survive from a start with parallel spins.", "Band gap (PBEsol): 1.10 eV, direct, at a point near k = (0.2, 0, −0.17). Here k is in the reciprocal axes of the conventional cell."]}, "run_times": {"this_calculation": ["VASP, PBEsol single point, 3 runs (20 atoms): from 41 s (12 k-points, spin-polarised, light settings) to 85 s (60 k-points) on 32 vCPUs (AMD EPYC), summing to 3.0 min.", "The learned potential PET-OMat, finite-difference Hessian to precondition DFT's relaxation, 2 runs (20 atoms): 11 to 12 s each on 4 vCPUs (AMD EPYC).", "VASP, PBEsol relaxation, 2 runs (20 atoms, 12 k-points, 7 steps): 3.4 to 3.6 min each on 32 vCPUs (AMD EPYC).", "VASP, PBEsol single point with band energies (20 atoms, 24 k-points, bands at 108 k-points): 4.7 min on 32 vCPUs (AMD EPYC).", "Together these used 7.9 vCPU-hours."]}}